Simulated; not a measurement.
{"material": "amorphous SiO₂/largely crystalline HfO₂ with an oxide layer of Sn, at 3.6×10¹⁴ cations/cm²", "family": "thinner and thicker dipole layers between amorphous silica and largely crystalline hafnia", "design": {"dopant": "Sn", "codopant": null, "share": 50, "cations": 4}, "added_cations_1e14_per_cm2": {"Sn": 3.63}, "method": "Learned potentials made this structure. NEP89 quenched the two films, and PET-MAD relaxed them, and then, with every mass set to 25 u, melted the middle of the stack at 5000 K, held it at 3200 K for 4.5 ps, cooled it to 1400 K in 9 ps and then to 100 K, and relaxed it. r²SCAN at 500 eV (PAW, Γ point, dipole correction) then relaxed it for up to 12 steps, towards 0.12 eV/Å. Atoms tagged 0 stayed where the potentials put them, and those tagged 2 moved as one body. The undoped stacks' and crystalline oxides' values were calculated beforehand in the DFT code, with the same PAW files. A threshold shift is the vacuum step of a blank, which is the same stack with a layer of HfO₂, less this stack's. The blank's layer has as many cations as this one. What HSE06 adds to the blank is taken from a blank with eight. No cell was tested for whether bonds still join the silica to the hafnia.", "check_against_measurements": "At this dose the method failed its check. With La, Al and Y, mean shifts from the blank were 0.165 V off, where predicting no shift gives 0.166, though the three came out in the measured order. From the stack with no layer, which wasn't the check's zero, they were 0.05 V off. The measured values were interpolated or scaled from other doses, and the other elements and quantities are unchecked at this one. No measured shift was compared for Sn.", "limits": "There is no silicon channel, gate metal or fixed charge, and the layer was put at the interface by hand. The potentials have no explicit long-range electrostatics. PET-MAD's energies favour large dipoles more than r²SCAN's do, so it probably exaggerates differences between layers. The slab's free faces can set its gap. The melt's height is fixed by an assumed volume for each oxide, which the added thickness mostly repeats.", "note": "This is one small glass. Its step scatters from glass to glass by 0.6 to 1.2 V, depending on the layer, so only the mean of many is a prediction. A state's shares are as the DFT code divides it among the atoms, and another division would give other shares.", "zero_of_the_shifts": "The blank only adds HfO₂ to HfO₂, which should shift nothing, yet its vacuum step lies 0.21 ± 0.05 V from that of the stack with no layer, for an unknown cause. So the zero of these shifts is unsure by about that much, and those from the blank were mostly more negative than the measured ones. This layer's mean shift is negative from the blank and positive from the stack with no layer, so the calculation doesn't show which way it moves a threshold.", "threshold_shift_of_all_cells_V": {"mean": -0.082, "standard_error": 0.066, "cells": 118, "mean_from_the_stack_with_no_layer": 0.111}, "r2SCAN": {"vacuum_step_hafnia_less_silica_eV": -1.265, "slab_gap_eV": 3.643, "highest_filled_state_shares": {"Si": 0.0, "O": 0.95, "Hf": 0.05, "Sn": 0.0}, "lowest_empty_state_shares": {"Si": 0.02, "O": 0.59, "Hf": 0.13, "Sn": 0.26}, "threshold_shift_V": -0.899, "largest_force_left_eV_per_angstrom": 0.19, "dopants": {"Sn": {"effective_coordination_number": 5.26, "oxygen_bond_angstrom": 2.049, "share_of_its_oxygens_on_Si": 0.32, "share_of_its_oxygens_on_Hf": 0.89}}, "Si_O_Si_bridges": 42, "oxygens_on_one_Si": 12, "O_O_bonds": 0}, "structure_from_the_learned_potentials": {"cell_angstrom": [10.5, 10.5, 28.0], "elements": "Si Si O O Si O Si O O O O O Si O O O Si O O O O Si O O Si O O O O O Si O O O O O O Si O O Si O O O Si O O O O O O Si O Si O O O Si O Si Si O Si Si Si Si Si O Si O Si O O O O Hf O Hf O O Hf O O Hf Hf Hf O Hf Hf O Hf O O O O O O O O Hf Hf O O O Hf Hf O Hf O O O O O Hf O O Hf Hf O O O Hf O O O O O Hf O O O Hf Hf O O O O Hf Hf Hf O O O O O Sn O O O O Sn Sn O O O Sn", "tags": "111011001010100101001111001110011000111011100111001000000111101000000110222122221111121121111222212122212212221121122211112111211122212211212121111111111111", "positions_angstrom": [[0.053, 8.859, 10.785], [10.256, 4.592, 11.313], [9.785, 7.607, 10.039], [8.092, 8.083, 7.847], [0.229, 2.877, 9.125], [1.55, 4.114, 18.855], [3.524, 4.917, 7.872], [3.116, 3.634, 6.928], [1.438, 9.376, 10.035], [4.098, 6.416, 5.38], [4.18, 3.217, 11.469], [0.769, 2.7, 5.951], [1.492, 8.283, 13.542], [2.774, 8.664, 6.35], [2.64, 6.227, 7.513], [7.754, 1.459, 9.732], [5.498, 5.743, 6.012], [0.409, 4.308, 9.865], [1.29, 6.825, 5.424], [4.812, 10.078, 5.944], [3.884, 8.448, 10.373], [4.418, 4.671, 10.76], [0.501, 5.818, 12.048], [3.385, 0.615, 10.766], [6.309, 0.128, 6.138], [5.06, 5.32, 7.519], [5.356, 7.863, 12.546], [2.916, 4.075, 14.143], [3.501, 4.592, 9.431], [6.863, 2.955, 7.582], [2.055, 2.389, 6.907], [5.26, 1.944, 9.5], [6.008, 0.144, 15.086], [10.346, 6.828, 7.765], [1.585, 2.335, 8.465], [8.13, 5.674, 8.86], [1.788, 6.794, 14.285], [8.95, 1.03, 10.724], [5.607, 1.073, 12.091], [6.619, 6.899, 5.956], [7.005, 3.036, 15.861], [10.242, 1.863, 10.258], [7.359, 6.971, 11.129], [3.594, 10.123, 8.379], [2.75, 7.057, 6.119], [8.625, 4.641, 11.224], [6.028, 4.816, 10.441], [9.4, 9.997, 10.669], [6.418, 1.572, 5.379], [9.166, 7.465, 5.524], [0.22, 3.398, 12.386], [3.431, 10.082, 6.773], [10.021, 4.987, 6.014], [7.791, 7.989, 6.239], [2.642, 0.963, 6.409], [6.151, 4.342, 5.405], [6.517, 0.387, 7.723], [3.975, 7.632, 11.784], [0.378, 8.592, 12.372], [3.036, 9.769, 9.888], [4.6, 1.696, 10.978], [9.66, 3.036, 7.934], [7.489, 5.517, 10.409], [9.029, 7.041, 8.686], [10.364, 6.546, 6.154], [6.956, 3.012, 5.948], [6.589, 1.735, 8.609], [8.534, 3.008, 5.552], [9.867, 3.431, 6.359], [6.924, 2.026, 17.19], [6.953, 7.63, 12.591], [7.341, 9.453, 5.686], [5.894, 7.342, 22.615], [8.286, 9.091, 20.608], [3.086, 0.341, 22.562], [8.342, 5.679, 18.426], [5.565, 2.092, 20.804], [9.703, 0.338, 21.093], [5.893, 0.342, 22.615], [3.036, 9.093, 20.605], [8.482, 6.034, 15.236], [7.79, 2.244, 14.596], [4.285, 1.876, 16.841], [2.994, 5.635, 18.452], [0.481, 4.023, 17.231], [7.037, 9.091, 22.192], [9.905, 7.177, 14.784], [8.688, 1.866, 18.232], [4.452, 7.342, 21.088], [10.271, 2.123, 17.082], [2.991, 2.127, 18.39], [4.266, 7.378, 18.985], [3.863, 5.991, 11.568], [5.565, 5.591, 20.803], [3.036, 2.093, 20.606], [0.644, 0.338, 22.618], [3.036, 5.595, 20.606], [1.932, 5.389, 16.562], [8.334, 3.843, 22.567], [0.85, 7.244, 16.214], [1.789, 5.589, 22.193], [5.893, 3.843, 22.617], [0.314, 9.09, 20.805], [8.58, 1.385, 12.305], [7.039, 5.591, 22.193], [1.789, 2.089, 22.193], [1.818, 0.248, 17.818], [7.038, 2.091, 22.193], [0.644, 3.84, 22.621], [3.084, 3.841, 22.561], [7.322, 6.525, 13.717], [9.255, 7.342, 19.027], [8.286, 2.093, 20.609], [6.896, 0.446, 13.418], [2.162, 2.901, 16.669], [3.086, 7.342, 22.564], [9.701, 7.339, 21.093], [4.453, 3.843, 21.089], [4.089, 3.844, 18.828], [9.946, 5.82, 17.005], [9.279, 3.822, 18.807], [5.633, 7.31, 17.394], [0.314, 5.59, 20.806], [4.403, 5.76, 16.787], [1.928, 7.49, 18.048], [6.468, 6.022, 18.584], [0.313, 2.09, 20.808], [3.779, 3.927, 15.881], [10.316, 8.78, 17.057], [7.912, 4.285, 16.381], [0.645, 7.339, 22.618], [1.79, 9.088, 22.192], [9.702, 3.839, 21.094], [10.179, 4.239, 14.792], [8.335, 7.342, 22.568], [8.335, 0.34, 22.566], [4.238, 0.352, 18.92], [8.631, 9.103, 18.187], [4.453, 0.343, 21.09], [0.283, 0.14, 16.308], [5.564, 9.092, 20.802], [9.453, 0.248, 19.078], [8.286, 5.594, 20.608], [8.782, 0.185, 16.768], [6.634, 9.315, 17.9], [5.443, 0.235, 16.984], [2.883, 8.372, 12.714], [1.331, 9.084, 14.971], [7.63, 7.146, 16.674], [0.202, 1.01, 14.516], [1.266, 4.961, 13.673], [2.982, 9.161, 18.463], [7.503, 9.134, 12.886], [5.627, 3.544, 15.253], [4.278, 9.013, 16.887], [9.658, 2.438, 13.805]]}, "structure_after_r2SCAN": {"cell_angstrom": [10.5, 10.5, 28.0], "elements": "Si Si O O Si O Si O O O O O Si O O O Si O O O O Si O O Si O O O O O Si O O O O O O Si O O Si O O O Si O O O O O O Si O Si O O O Si O Si Si O Si Si Si Si Si O Si O Si O O O O Hf O Hf O O Hf O O Hf Hf Hf O Hf Hf O Hf O O O O O O O O Hf Hf O O O Hf Hf O Hf O O O O O Hf O O Hf Hf O O O Hf O O O O O Hf O O O Hf Hf O O O O Hf Hf Hf O O O O O Sn O O O O Sn Sn O O O Sn", "tags": "111011001010100101001111001110011000111011100111001000000111101000000110222122221111121121111222212122212212221121122211112111211122212211212121111111111111", "positions_angstrom": [[0.03, 8.84, 10.74], [10.159, 4.59, 11.26], [9.775, 7.572, 10.036], [8.092, 8.083, 7.847], [0.219, 2.846, 9.122], [1.15, 3.83, 18.588], [3.524, 4.917, 7.872], [3.116, 3.634, 6.928], [1.391, 9.388, 9.981], [4.098, 6.416, 5.38], [4.155, 3.216, 11.448], [0.769, 2.7, 5.951], [1.46, 8.257, 13.486], [2.774, 8.664, 6.35], [2.64, 6.227, 7.513], [7.76, 1.468, 9.685], [5.498, 5.743, 6.012], [0.351, 4.28, 9.844], [1.29, 6.825, 5.424], [4.812, 10.078, 5.944], [3.811, 8.46, 10.345], [4.377, 4.686, 10.761], [0.439, 5.806, 11.945], [3.297, 0.652, 10.717], [6.309, 0.128, 6.138], [5.06, 5.32, 7.519], [5.326, 8.01, 12.47], [2.479, 3.996, 13.923], [3.46, 4.617, 9.433], [6.863, 2.955, 7.582], [2.055, 2.389, 6.907], [5.233, 1.956, 9.454], [5.644, -0.033, 14.839], [10.346, 6.828, 7.765], [1.585, 2.335, 8.465], [8.13, 5.674, 8.86], [1.766, 6.796, 14.228], [8.932, 0.982, 10.657], [5.552, 1.005, 11.961], [6.619, 6.899, 5.956], [6.59, 2.838, 15.601], [10.247, 1.803, 10.24], [7.272, 7.01, 11.011], [3.594, 10.123, 8.379], [2.75, 7.057, 6.119], [8.527, 4.659, 11.2], [5.976, 4.812, 10.402], [9.354, 9.948, 10.59], [6.418, 1.572, 5.379], [9.166, 7.465, 5.524], [-0.009, 3.409, 12.37], [3.431, 10.082, 6.773], [10.021, 4.987, 6.014], [7.791, 7.989, 6.239], [2.642, 0.963, 6.409], [6.151, 4.342, 5.405], [6.517, 0.387, 7.723], [3.936, 7.669, 11.759], [0.359, 8.563, 12.315], [2.985, 9.788, 9.862], [4.537, 1.706, 10.912], [9.66, 3.036, 7.934], [7.422, 5.526, 10.358], [9.029, 7.041, 8.686], [10.364, 6.546, 6.154], [6.956, 3.012, 5.948], [6.589, 1.735, 8.609], [8.534, 3.008, 5.552], [9.867, 3.431, 6.359], [6.478, 1.87, 16.943], [6.893, 7.628, 12.482], [7.341, 9.453, 5.686], [5.419, 7.113, 22.314], [7.812, 8.862, 20.307], [2.612, 0.112, 22.262], [7.89, 5.477, 18.185], [5.09, 1.863, 20.504], [9.228, 0.109, 20.793], [5.419, 0.113, 22.315], [2.562, 8.864, 20.305], [8.16, 5.797, 15.08], [7.513, 2.082, 14.427], [3.822, 1.648, 16.54], [2.575, 5.369, 18.169], [0.015, 3.806, 16.981], [6.563, 8.862, 21.892], [9.858, 6.498, 14.414], [8.218, 1.634, 17.991], [3.977, 7.113, 20.788], [9.838, 1.891, 16.894], [2.518, 1.926, 18.097], [3.827, 7.16, 18.668], [3.885, 6.029, 11.575], [5.09, 5.362, 20.502], [2.561, 1.864, 20.306], [0.17, 0.109, 22.318], [2.561, 5.366, 20.306], [1.468, 5.199, 16.331], [7.86, 3.613, 22.267], [0.534, 7.113, 16.03], [1.315, 5.36, 21.893], [5.419, 3.614, 22.316], [-0.16, 8.861, 20.505], [8.45, 1.302, 12.197], [6.564, 5.362, 21.893], [1.315, 1.86, 21.893], [1.368, 0.021, 17.6], [6.564, 1.861, 21.893], [0.169, 3.61, 22.321], [2.61, 3.612, 22.261], [7.126, 6.424, 13.542], [8.793, 7.148, 18.748], [7.811, 1.864, 20.308], [6.749, 0.318, 13.316], [1.72, 2.704, 16.383], [2.611, 7.113, 22.264], [9.227, 7.11, 20.793], [3.978, 3.613, 20.789], [3.682, 3.619, 18.532], [9.513, 5.655, 16.811], [8.819, 3.607, 18.526], [5.18, 7.089, 17.063], [-0.161, 5.36, 20.506], [3.976, 5.514, 16.492], [1.474, 7.292, 17.851], [6.015, 5.852, 18.278], [-0.161, 1.861, 20.508], [3.385, 3.674, 15.58], [9.784, 8.538, 16.685], [7.418, 4.15, 16.119], [0.171, 7.11, 22.318], [1.316, 8.859, 21.892], [9.227, 3.61, 20.794], [9.855, 3.949, 14.794], [7.86, 7.113, 22.267], [7.86, 0.111, 22.265], [3.8, 0.134, 18.621], [8.125, 8.87, 17.864], [3.979, 0.114, 20.79], [-0.161, -0.049, 16.115], [5.09, 8.863, 20.502], [9.004, -0.009, 18.774], [7.811, 5.364, 20.308], [8.292, -0.007, 16.497], [6.134, 9.109, 17.606], [4.962, 0.018, 16.684], [2.869, 8.428, 12.718], [1.042, 8.976, 14.908], [7.243, 7.003, 16.399], [-0.132, 0.792, 14.336], [0.853, 5.054, 13.722], [2.564, 8.95, 18.192], [7.562, 9.05, 12.867], [5.226, 3.279, 14.923], [3.791, 8.795, 16.569], [9.442, 2.315, 13.669]]}, "run_times": ["melt and quench of 2 cells with the learned potential PET-MAD, 64 runs (156 atoms): 2,024 to 5,084 s each on 4 vCPUs (AMD EPYC, Intel Xeon).", "r²SCAN relaxation, 128 runs (156 atoms): 91 to 918 s each on 16 vCPUs (AMD EPYC, Intel Xeon).", "HSE06 single point, 4 runs (156 atoms): 401 to 711 s each on 16 vCPUs (AMD EPYC, Intel Xeon)."]}